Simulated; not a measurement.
{"formula": "PtAg6Au5", "space_group": "C2/m", "property": "Mössbauer parameters", "of": {"nucleus": "197Au"}, "method": {"name": "r²SCAN", "program": "dft", "known_error": "Those of linear gold(I) were 11 to 38% too small, and those of square-planar gold(III) up to 1.9 mm/s off, most of all where the measured one is near zero."}, "notes": ["Spin–orbit coupling is left out, which can move the gradients at and beside Pt and Au. In our tests it moved some heavy elements' by next to nothing, and Bi's in Bi₂Se₃ by over half."], "caution": "Some of these results are doubtful; see the notes after them.", "structure": {"cell": {"a": 9.68, "b": 8.742, "c": 4.95, "beta": 100.93}, "sites": [["Pt", "2a", 0, 0, 0], ["Ag", "4i", 0.2495, 0, 0.7539], ["Ag", "8j", 0.2486, 0.1653, 0.25], ["Au", "2d", 0, 0.5, 0.5], ["Au", "4g", 0, 0.3304, 0], ["Au", "4h", 0, 0.1646, 0.5]], "relaxed_in": "r²SCAN", "starting_structure": "a calculated one from the Alexandria database"}, "values": {"sites": {"Au1": {"isomer_shift_mm_per_s": null, "quadrupole_splitting_mm_per_s": 0.85, "Vzz_1e21_V_per_m2": 7.97, "asymmetry": 0.23, "Vzz_axis": "at 87° to its shortest bond (to Au)"}, "Au2": {"isomer_shift_mm_per_s": null, "quadrupole_splitting_mm_per_s": 1.14, "Vzz_1e21_V_per_m2": 10.4, "asymmetry": 0.49, "Vzz_axis": "at 89° to its shortest bond (to Au)"}, "Au3": {"isomer_shift_mm_per_s": null, "quadrupole_splitting_mm_per_s": 1.21, "Vzz_1e21_V_per_m2": 10.9, "asymmetry": 0.53, "Vzz_axis": "at 90° to its shortest bond (to Pt)"}}}, "ground_state": {"method": "r²SCAN", "program": "dft", "energy_above_hull_meV_per_atom": 24, "magnetic_order": "none"}, "notes_on_the_results": {"notes": ["The parameters are for atoms at rest. Velocities are for the γ ray of 77.3 keV. The splitting has the sign of eQVzz, for the ground level's tabulated quadrupole moment Q of +547 mb (Stone, IAEA, INDC(NDS)-0833, 2021). A site's number counts its element's sites in the structure's order.", "At Au1 the isomer shift comes out as +0.23 mm/s.", "At Au1, a coarser mesh of k-points changes the quadrupole splitting by 0.05 mm/s.", "At Au2 the isomer shift comes out as +0.15 mm/s.", "At Au2, a coarser mesh of k-points changes the quadrupole splitting by 0.07 mm/s.", "At Au3 the isomer shift comes out as +0.25 mm/s.", "At Au3, a coarser mesh of k-points changes the quadrupole splitting by 0.07 mm/s.", "By Löwdin's projections in the DFT code, Au1's d orbitals hold 9.78 electrons, and dxy + dx²−y² − (dxz + dyz)/2 − dz² is −0.01, with z along the axis of Vzz; Au2's d orbitals hold 9.77 electrons, and dxy + dx²−y² − (dxz + dyz)/2 − dz² is −0.02, with z along the axis of Vzz; Au3's d orbitals hold 9.77 electrons, and dxy + dx²−y² − (dxz + dyz)/2 − dz² is −0.02, with z along the axis of Vzz. These counts move charge from anions to cations, so they compare only between sites with like neighbours, and to about 0.03 electron. A positive imbalance makes Vzz more positive, but uneven p orbitals, which aren't counted, often outweigh it.", "The isomer shift is against a source in Pt, from the density at the nucleus by a straight line that is fitted to the measured shifts of 12 sites. It misses those by nearly a fifth of their range, so the shift isn't given as a value."]}, "run_times": {"this_property": ["r²SCAN single point with electric field gradients (12 atoms, 1,008 k-points): 35 s on 16 vCPUs (Intel Xeon).", "r²SCAN single point with electric field gradients on a coarser k-mesh as a check (12 atoms, 500 k-points): 85 s on 4 vCPUs (Intel Xeon).", "r²SCAN single point (12 atoms, 500 k-points): 52 s on 16 vCPUs (Intel Xeon).", "Together these used 29 vCPU-minutes."]}}